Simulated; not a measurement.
{"formula": "AlP", "space_group": "F-43m", "property": "the volume at which its energy is least, and the bulk modulus", "method": {"name": "AFQMC on the volume, starting from the crystal as relaxed in r²SCAN", "program": "Our DFT code; VASP 6.6.1", "by_quantity": ["bulk modulus: AFQMC, under hydrostatic pressure; in a supercell of 8 atoms, carried to the infinite crystal by the RPA", "volume: AFQMC; in a supercell of 8 atoms, carried to the infinite crystal by the RPA"], "in_general": "Auxiliary-field quantum Monte Carlo (AFQMC), without a constraint, in a supercell of up to 168 electrons, carried to the infinite crystal by Hartree–Fock and the random-phase approximation (RPA). It takes three volumes, without vibrations. For twelve simple crystals its volumes lay 0.9% above the measurements in Goldzak et al. (2022) on average, and r²SCAN's 1.2%. Its bulk moduli missed by 2% (at most 8%), and r²SCAN's by 3%. Our DFT code does the random walk, with harder atomic datasets than a ground state's, at their own cutoff. VASP gives Hartree–Fock and the RPA. Our own scripts choose the supercells, extrapolate in the basis and the k-mesh, and add the parts.", "caveats": ["Our DFT code calculated the energy by auxiliary-field quantum Monte Carlo (AFQMC) at 18.61, 20.56 and 22.73 Å³ per atom, in a supercell of 8 atoms at one k-point, with a basis made from PBEsol's orbitals. VASP carried it to the infinite crystal by the random-phase approximation (RPA) on Hartree–Fock orbitals.", "The errors are judged from the walk's noise, and from our tests on other crystals against measurements and in larger supercells.", "Correlation in the outer cores of Al and As is left out here, and in tests with the RPA that omission enlarged three compounds' volumes by 0.7 to 2.5%."]}, "notes": ["Our DFT code calculated the energy by auxiliary-field quantum Monte Carlo (AFQMC) at 18.61, 20.56 and 22.73 Å³ per atom, in a supercell of 8 atoms at one k-point, with a basis made from PBEsol's orbitals. VASP carried it to the infinite crystal by the random-phase approximation (RPA) on Hartree–Fock orbitals.", "The errors are judged from the walk's noise, and from our tests on other crystals against measurements and in larger supercells. The curve's shape is r²SCAN's: the volume takes only its slope from AFQMC, and the bulk modulus its curvature too."], "structure": {"cell": {"a": 5.479}, "sites": [["Al", "4a", 0, 0, 0], ["P", "4c", 0.25, 0.25, 0.25]], "relaxed_in": "r²SCAN", "starting_structure": "a measured one from the Crystallography Open Database"}, "values": {"volume_by_AFQMC_in_Å³_per_atom": 20.48, "correction_by_AFQMC_to_the_volume_in_%": -0.4, "bulk_modulus_by_AFQMC_in_GPa": 94}, "notes_on_the_results": {"notes": ["Volume by AFQMC: 20.48 ± 0.22 Å³ per atom, with the atoms at rest, which is 0.4% smaller than r²SCAN's 20.56. That makes a = 5.471 ± 0.019 Å. The difference is no more than the error, so it doesn't settle which volume is the larger.", "Bulk modulus by AFQMC: 94 ± 7 GPa, at that volume. On the same path r²SCAN gives 90 GPa, at its own volume.", "From the smallest volume to the largest, AFQMC's energy changes by 2 meV per atom, and r²SCAN's by −7. Of AFQMC's, Hartree–Fock gives −81, the RPA's correlation 102 and the walk −19.", "Found in the same way, and set against r²SCAN's, the volume with Hartree–Fock alone is about 3% larger, and with the RPA on Hartree–Fock orbitals it is about 1% smaller."], "on_the_method": {"uncertainty_of_the_calculation": {"bulk modulus": "7.0 GPa", "volume": "0.22 Å³ per atom"}}}, "run_times": {"this_calculation": ["Our DFT code, PBEsol ground state (2 atoms, 80 k-points): 3 s on 4 vCPUs (Intel Xeon).", "Our DFT code, r²SCAN relaxation in a fixed cell, 3 runs (2 atoms, 1,024 k-points, 1 step): 2 to 5 s each on 4 vCPUs (Intel Xeon), summing to 12 s.", "Our DFT code, free-projection AFQMC energy with its PBEsol orbitals, 3 runs (8 atoms, 1 k-point, 32 correlated electrons, 104 orbitals): from 1.9 min to 4.6 min (both of those: statistical error of 0.7 meV per atom) on 16 vCPUs (Intel Xeon), summing to 11 min."]}}